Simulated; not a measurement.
{"formula": "K3CuCl5", "space_group": "I422", "property": "electric field gradients and quadrupole couplings", "method": {"name": "r²SCAN+U+rVV10 (U = 3 eV on Cu)", "program": "dft", "known_error": "In our tests on 74 crystals, none a known magnet or with a U, 83 quadrupole couplings lay typically 10% from the measured ones, but small ones can be far off, and in four salts with nearly degenerate d orbitals Fe's Mössbauer splittings were mostly 1.6 to 3 times too large."}, "notes": ["The gradients are for atoms at rest. Vzz is the tensor's principal value of largest size. A coupling is the size of eQVzz/h, for the isotope's tabulated quadrupole moment Q (Stone, IAEA, INDC(NDS)-0833, 2021). A site's number counts its element's sites in the structure's order.", "The gradients are those of the magnetic state, whose order, uneven filling of the orbitals or slight distortion can give a site a gradient or an asymmetry that the structure's symmetry forbids. Where it makes a site's atoms differ, the largest is given. An NQR line leaves out the hyperfine field of that order, which would split it.", "The remaining notes are on the crystal's structure and ground state.", "In our tests on five chlorides and bromides, the gap in r²SCAN with a U was up to 1.5 eV too narrow.", "r²SCAN+U+rVV10 can choose the wrong magnetic order, or give one to a crystal that really has none.", "With a U, an order of the d orbitals can distort a crystal far more than it really does."], "caution": "The crystal's structure or ground state is in some doubt; see the notes after the results.", "structure": {"cell": {"a": 8.246, "c": 14.232}, "sites": [["K", "2a", 0, 0, 0], ["K", "2b", 0, 0, 0.5], ["K", "8j", 0.1644, 0.6644, 0.25], ["Cu", "4c", 0, 0.5, 0], ["Cl", "4e", 0, 0, 0.281], ["Cl", "16k", 0.1188, 0.3319, 0.1021]], "relaxed_in": "r²SCAN+U+rVV10 (U = 3 eV on Cu)", "starting_structure": "a calculated one from the Alexandria database"}, "values": {"sites": {"K1": {"Vzz_1e21_V_per_m2": 0.89, "asymmetry": 0.0, "isotope": "39K", "quadrupole_coupling_size_MHz": 1.29, "highest_NQR_line_MHz": 0.645}, "K2": {"Vzz_1e21_V_per_m2": -3.2, "asymmetry": 0.0, "isotope": "39K", "quadrupole_coupling_size_MHz": 4.66, "highest_NQR_line_MHz": 2.33}, "K3": {"Vzz_1e21_V_per_m2": -1.77, "asymmetry": 0.25, "isotope": "39K", "quadrupole_coupling_size_MHz": 2.58, "highest_NQR_line_MHz": 1.31}, "Cu": {"Vzz_1e21_V_per_m2": -18.3, "asymmetry": 0.05, "Vzz_axis": "at right angles to c", "isotope": "63Cu", "quadrupole_coupling_size_MHz": 97.1, "highest_NQR_line_MHz": 48.6}, "Cl1": {"Vzz_1e21_V_per_m2": -0.02, "asymmetry": 0.0, "isotope": "35Cl", "quadrupole_coupling_size_MHz": 0.04, "highest_NQR_line_MHz": 0.02}, "Cl2": {"Vzz_1e21_V_per_m2": 11.2, "asymmetry": 0.21, "isotope": "35Cl", "quadrupole_coupling_size_MHz": 22.2, "highest_NQR_line_MHz": 11.2}}}, "ground_state": {"method": "r²SCAN+U+rVV10", "program": "dft", "energy_above_hull_meV_per_atom": 26, "magnetic_order": "ferromagnetic", "kind_of_order_is_decided_in_this_method": false}, "notes_on_the_results": {"notes": ["Among the atoms of Cu, Vzz lies along 2 different directions.", "By Löwdin's projections, Cu's d orbitals hold 9.39 electrons, and dxy + dx²−y² − (dxz + dyz)/2 − dz² is −0.57, with z along the axis of Vzz. These counts move charge from anions to cations, so they compare only between sites with like neighbours, and to about 0.03 electron. A positive imbalance makes Vzz more positive, but uneven p orbitals, which aren't counted, often outweigh it.", "The remaining notes are on the crystal's structure and ground state.", "The crystal's relaxation moved far from the starting structure.", "The crystal's relaxation began in space group I4/mcm with 18 atoms in the primitive cell, and didn't keep that symmetry.", "The magnetic order is undecided, since the lowest states are too close to rank with confidence.", "The electrons with a U may settle in several states, and this is the lowest that a search found in this cell."]}, "run_times": {"this_property": ["r²SCAN+U+rVV10 single point with electric field gradients (18 atoms, 128 k-points, spin-polarised): 79 s on 16 vCPUs (Intel Xeon).", "r²SCAN+U+rVV10 single point (18 atoms, 128 k-points, spin-polarised): 1.9 min on 16 vCPUs (Intel Xeon).", "Together these used 51 vCPU-minutes."]}}